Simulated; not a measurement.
{"formula": "HfB2", "space_group": "P6/mmm", "property": "relaxed structure and ground state", "method": {"name": "rev-vdW-DF2", "program": "VASP 6.6.1", "in_general": "The crystal is relaxed with density functional theory in VASP, a plane-wave PAW code, using rev-vdW-DF2, a nonlocal van der Waals functional, with spin. DFT starts from a learned potential's guess (PET-MAD or PET-OMat) where that lies near the starting structure, and from the starting structure too where the guess goes far. A few collinear magnetic orders are tried wherever a moment survives, and the relaxation keeps the starting symmetry unless such an order lowers it. All this is at 0 K, for perfectly ordered crystals, without zero-point energy, spin–orbit coupling or a Hubbard U. VASP gives the energies, forces and stresses, and our own optimiser moves the atoms and the cell, with the stress corrected for the finite cutoff."}, "structure": {"cell": {"a": 3.136, "c": 3.483}, "sites": [["Hf", "1a", 0, 0, 0], ["B", "2d", "1/3", "2/3", 0.5]], "relaxed_in": "rev-vdW-DF2", "starting_structure": "a measured one from the Crystallography Open Database", "before_relaxation": {"space_group": "P6/mmm", "cell": {"a": 3.14, "c": 3.48}, "sites": [["Hf", "1a", 0, 0, 0], ["B", "2d", "1/3", "2/3", 0.5]]}}, "values": {"volume_Å3_per_atom": 9.89, "density_g_per_cm3": 11.2, "formation_energy_eV_per_atom": -1.037, "band_gap_eV": 0.0, "magnetic_order": "none"}, "measured": ["Measured at an unlisted temperature: a = 3.140 Å and c = 3.480 Å (Holleck, Journal of Nuclear Materials, 1967; COD 1510711). The relaxed volume is 0.2% smaller."], "notes_on_the_results": {"notes": ["Relaxed HfB₂: space group P6/mmm, 3 atoms in the primitive cell, 9.89 Å³ per atom, 11.20 g/cm³", "Neighbours: Hf has 12 B at 2.51 Å and 8 Hf (6 at 3.14 and 2 at 3.48 Å). B has 3 B at 1.81 Å and 6 Hf at 2.51 Å.", "Formation energy: −1.037 eV per atom, from hcp Hf (space group P6_3/mmc) and α-rhombohedral B (space group R-3m).", "Magnetism: no moments. No lower state came from starting with parallel spins.", "Band gap (rev-vdW-DF2): none, so it is a metal. Its electrons could fill whole bands, but these overlap the next by at least 1.42 eV. The density of states at the Fermi level, averaged over about 0.1 eV, is 0.09 per eV per atom."]}, "run_times": {"this_calculation": ["VASP, rev-vdW-DF2 single point, 3 runs (3 atoms, light settings): from 10 s (900 k-points) to 13 s (6×6×6 k-mesh, spin-polarised) on 16 vCPUs (AMD EPYC), summing to 35 s.", "The learned potential PET-OMat, finite-difference Hessian to precondition DFT's relaxation, 2 runs (3 atoms): 8 to 9 s each on 4 vCPUs (AMD EPYC).", "VASP, rev-vdW-DF2 relaxation, 2 runs (3 atoms, 3 steps): 31 s (900 k-points) and 43 s (4,335 k-points) on 16 vCPUs.", "VASP, rev-vdW-DF2 single point with band energies (3 atoms, 1,617 k-points, bands at 288 k-points): 20 s on 16 vCPUs (AMD EPYC).", "Together these used 36 vCPU-minutes."]}}